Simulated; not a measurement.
{"formula": "ScZnGa", "space_group": "P-6m2", "property": "optical response and colour of a metal", "method": {"name": "r²SCAN", "program": "dft", "known_error": "In our tests on 21 metals, its reflectance near 633 nm missed the measured one by 4 percentage points in the median, but by 19 to 28 in copper, TiN and AuAl₂, and in an earlier test by 38 in VN."}, "notes": ["The spectrum is that of independent particles, without local fields or spin–orbit coupling. The free electrons' damping isn't calculated, but taken as 0.1 eV. The transitions between bands are smeared by 0.1 eV, and their lifetimes, which would smooth peaks and dips, are left out.", "A reflectance is a flat surface's at normal incidence, and the colour is that of its mirror reflection in daylight. They and ε are means over polarisations. The film is free-standing and has that mean ε, and the sunlight is AM1.5G. The sphere is far smaller than the wavelength, and a value for a range is a mean over photon energy. The dip is the lowest clear local minimum from 390 to 750 nm, and its place is only rough.", "These are the figures of the magnetic order that is given, and can change much with that order. The plasma energy and colour can be far off if the moments are false.", "The lowest plasmon is taken as the first energy at which ε₁ rises through zero with an ε₂ under 2, or under 5 if that zero is sharp. The strongest peak of energy loss can lie far higher."], "caution": "The crystal's structure or ground state is in some doubt; see the notes after the results.", "values": {"unscreened_plasma_energy_of_free_electrons_eV": 5.14, "least_unscreened_plasma_energy_over_polarisations_eV": 4.83, "polarisation_of_plasmon_and_onset": "along c", "lowest_plasmon_eV": 7.3, "interband_onset_eV": null, "reflectance_percent": {"450 nm": 42, "550 nm": 46, "633 nm": 49, "650 nm": 50}, "permittivity_at_633_nm": {"ε1": -0.13, "ε2": 14}, "dip_in_reflectance": {"wavelength_nm": 440, "reflectance_percent": 42}, "interband_ε2": {"0.5 eV": 29, "0.75 eV": 23, "1 eV": 18, "1.25 eV": 19, "1.5 eV": 20, "2 eV": 14, "3 eV": 14, "5 eV": 13}, "plasmonic_quality_−ε1/ε2_at_633_nm": 0.01, "colour_CIELAB": {"L*": 74, "a*": 1, "b*": 5, "C*": 5}, "sunlight_absorbed_by_an_opaque_piece_percent": 46, "daylight_through_a_10_nm_film_percent": 33, "width_of_hyperbolic_range_eV": 0.0, "absorption_of_a_small_sphere_in_water_um2_per_um3": {"400 to 700 nm": 16, "700 to 1350 nm": 6.4}, "mean_interband_ε2_from_800_to_2500_nm": 21}, "structure": {"cell": {"a": 4.277, "c": 3.269}, "sites": [["Sc", "1a", 0, 0, 0], ["Zn", "1d", "1/3", "2/3", 0.5], ["Ga", "1f", "2/3", "1/3", 0.5]], "relaxed_in": "r²SCAN", "starting_structure": "a calculated one from the Alexandria database"}, "ground_state": {"method": "r²SCAN", "program": "dft", "energy_above_hull_meV_per_atom": 44, "magnetic_order": "ferromagnetic", "kind_of_order_is_decided_in_this_method": false}, "notes_on_the_results": {"notes": ["The free electrons' plasma energy is 5.14 eV (4.8 across c and 5.7 along c). The plasmon is given for light polarised along c, where the crystal conducts best. That polarisation's ε₁ first rises through zero at 2.50 eV, but with an ε₂ of 9.6 that is too damped to count as a plasmon. The lowest zero that is sharp, or has little loss, is the plasmon at 7.30 eV. By axis, the lowest plasmons are: none under 8 eV (a zero at 1.00 eV is too damped) across c and 7.30 eV (a zero at 2.50 eV is too damped) along c.", "Up to 8 eV, the mean ε₂ of the transitions between bands has local peaks of 32 at 0.6 eV and 16 at 3.4 eV. For light polarised along c, the ε₂ of the transitions between bands is already over 1 at 0.3 eV, the lowest energy that is looked at, so no onset is given. A clear window, in which it stays under 1 just above the plasmon, is looked for only where the plasmon lies under 5 eV.", "At 633 nm, by axis, ε is 1.8 + 14i across c and −4.0 + 15i along c. Depending on the polarisation, it reflects 46% across c and 55% along c, a contrast of 10 points by the unrounded values.", "The absorption of a small sphere of it in water has no strong, clear peak between 0.5 and 5 eV, but rises to 40 μm² per μm³ by 5 eV. The sphere's plasmon needs ε₁ near −3.5 and a small ε₂.", "From 1.01 eV to 1.71 eV, ε₁ is negative for one polarisation and positive for another, and that is the widest of several such stretches. But to count as hyperbolic it has to be larger in size than ε₂ in both, and no such range is 0.05 eV wide. Within that stretch it comes nearest at 1.44 eV, where ε is 6.3 + 20i across c and −10 + 19i along c.", "The remaining notes are on the crystal's structure and ground state.", "The crystal lies 44 meV per atom above another structure of this formula, one from our own calculations in space group P6_3mc.", "The magnetic order is undecided, since the lowest states are too close to rank with confidence. DFT often gives a metal weak moments that the real one lacks, so this one's may not be real."]}, "run_times": {"this_property": ["r²SCAN single point with independent-particle optics (3 atoms, 5,120 k-points, 41 bands, k·p interpolation between the k-points, spin-polarised): 2.5 min on 4 vCPUs (Intel Xeon)."]}}